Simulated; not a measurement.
{"formula": "ZnGeF4", "space_group": "C2/c", "property": "Bader charges", "method": {"name": "r²SCAN+rVV10, with Bader's analysis of the density", "program": "our DFT code", "known_error": "In our tests on over 100 crystals, our DFT code's and VASP's mean charges of an element differed by 0.01 e in the median, and by about 0.3 e at most, in perchlorates, where our DFT code's match a calculation with all the electrons."}, "notes": ["A Bader charge is not an oxidation state: in a salt it's usually smaller, and in an alloy it also counts how the atoms share the space.", "Our own script averages the atoms' charges, and gives any maximum of the density on a bond between two like atoms of a non-metal or metalloid to those atoms.", "The remaining notes are on the crystal's structure and ground state.", "The gap of a halide in r²SCAN+rVV10 is typically 25 to 35% too narrow, by our tests."], "values": {"mean_charges_e": {"Zn": 1.52, "Ge": 1.54, "F": -0.76}, "mean_basin_volumes_Å3": {"Zn": 8.9, "Ge": 17.3, "F": 13.9}}, "structure": {"cell": {"a": 6.722, "b": 13.923, "c": 4.52, "beta": 129.4}, "sites": [["Zn", "4e", 0, 0.1885, 0.25], ["Ge", "4e", 0, 0.5921, 0.25], ["F", "8f", 0.1464, 0.3041, 0.6452], ["F", "8f", 0.181, 0.1085, 0.6918]], "relaxed_in": "r²SCAN+rVV10", "starting_structure": "a calculated one from the Alexandria database"}, "ground_state": {"method": "r²SCAN+rVV10", "program": "our DFT code", "energy_above_hull_meV_per_atom": 136, "magnetic_order": "none"}, "run_times": {"this_property": ["Our DFT code, r²SCAN+rVV10 single point with Bader charges (12 atoms, 240 k-points): 15 s on 16 vCPUs (Intel Xeon)."]}}